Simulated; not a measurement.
{"series": "the O vacancy in a stack of SiO₂ on strained Si₀.₅Ge₀.₅(001), by its depth at interface 1, strained Si₀.₅Ge₀.₅(001) under SiO₂", "what_changes": "its depth, and with it the local bonds and strain, and the potential of any built-in field, which in a glass is an accident of this small cell", "about": "These values are gathered from the members' own records, and the series may have further members that aren't given here. A pair of members is compared in the methods that have both. The methods disagree on it if two put it in opposite orders, each by more than any stated margin, and it's otherwise too close to tell if one is within that margin. Signs are counted likewise. A percentage is null where the mean size is within the margin. Agreement between methods doesn't show that they're right.", "quantities": [{"quantity": "the formation energy of charge 0, in eV, with atoms exchanged with their elements", "methods_and_checks": ["Plane-wave PAW DFT, with waves that fade out about a cutoff of 510 eV and end at 561, the one k-point (¼, ¼, ¼) and 0.01 eV of Gaussian smearing. The meta-GGA r²SCAN and the screened hybrid HSE06 each relaxed all the atoms, at a fixed lattice. Each cell is a periodic stack of 200 to 350 atoms or so, and a charge's images are corrected for in a model of layered dielectrics. Each charge has the lowest form that a search found near that site with the charge kept at the defect. Where a level lies outside the stack's gap, one of its charges is only metastable, and may lie several eV over a form that gives its carrier to the bands. A layer's band edges are calculated apart, in the same functional on a k-mesh, and lined up by the potential at its inner atoms. They are the bulk material's, and lack a thin layer's confinement, though a monolayer's are those of the lone sheet. A crystal's have r²SCAN's shift from spin–orbit coupling, which nothing else has, and a glass's lie in the tails of its bands. Against 10 measured levels of dangling bonds at Si and SiC under SiO₂, HSE06 was 0.58 eV off on average (28% of the gap). That failed our check, as it did no better between like cases than predicting no change. On Si its +1/0 levels were on average 0.31 eV too low (28%), and its 0/−1 levels 0.13 eV too high (12%). On SiC those of a C adatom over a second-layer C, which may not be the measured centre, were 2.01 eV too high (62%). Against 46 measured levels of main-group defects in bulk crystals, placed in the middle of such stacks' channels, HSE06 gave a value for 43, and was 0.13 eV off on average (7% of the gap). That missed our marks, but beat predicting no change between like cases. Against 24 measured levels of transition metals placed likewise, HSE06 was 0.18 eV off on average (13% of the gap). That passed our check. Against 9 measured levels in insulators, which are less surely assigned, HSE06 gave a value for 7, and was 0.54 eV off on average (8% of the insulator's calculated gap), mostly too low. That missed our marks, but beat predicting no change between like cases. Against 36 measured valence offsets at insulators, HSE06 was 0.73 eV off on average (36% of their size), mostly too low. That missed our marks, but beat predicting no change between like cases. HSE06's isotropic hyperfine couplings were a median of 22% from 9 measured ones. That missed our marks, but beat predicting no change between like cases. On SiO₂ on strained Si₀.₅Ge₀.₅(001): The disorder of so small a cell leaves a built-in field of about 0.5 V/nm in the film, in HSE06, which shifts its levels with depth."], "members": [{"member": "0.3 Å into the Si₀.₅Ge₀.₅ from interface 1, strained Si₀.₅Ge₀.₅(001) under SiO₂ (at O208, which was bonded to two Si)", "HSE06": 5.01, "HISS": 5.42, "r²SCAN": 5.18}, {"member": "0.4 Å into the amorphous SiO₂ from interface 1, strained Si₀.₅Ge₀.₅(001) under SiO₂ (at O203, which was bonded to two Si)", "HSE06": 4.82, "HISS": 5.25, "r²SCAN": 5.03}, {"member": "1.8 Å into the amorphous SiO₂ from interface 1, strained Si₀.₅Ge₀.₅(001) under SiO₂ (at O200, which was bonded to two Si)", "HSE06": 5.13, "HISS": 5.61, "r²SCAN": 5.28}, {"member": "2.7 Å into the amorphous SiO₂ from interface 1, strained Si₀.₅Ge₀.₅(001) under SiO₂ (at O204, which was bonded to two Si)", "note": "A cell of twice the area moves HSE06's energy of charge +2 by +0.23 eV, so the values aren't converged to better than that.", "HSE06": 5.45, "HISS": 5.9, "r²SCAN": 5.61}, {"member": "4.2 Å into the amorphous SiO₂ from interface 1, strained Si₀.₅Ge₀.₅(001) under SiO₂ (at O198, which was bonded to two Si)", "HSE06": 5.36, "HISS": 5.8, "r²SCAN": 5.52}, {"member": "5.6 Å into the amorphous SiO₂ from interface 1, strained Si₀.₅Ge₀.₅(001) under SiO₂ (at O153, which was bonded to two Si)", "HSE06": 5.84, "HISS": 6.4, "r²SCAN": 5.96}], "agreement": {"margin": 0.05, "all methods": {"on_each_member's_sign": {"agree": 6, "disagree": 0}, "on_each_pair's_order": {"agree": 15, "disagree": 0}}, "HISS against HSE06": {"on_each_member's_sign": {"agree": 6, "disagree": 0}, "on_each_pair's_order": {"agree": 15, "disagree": 0}, "mean_difference": 0.462, "mean_absolute_difference_as_percent_of_the_mean_size": 8.8, "mean_absolute_difference_in_changes_between_members_as_percent_of_their_mean_size": 13.7}, "r²SCAN against HSE06": {"on_each_member's_sign": {"agree": 6, "disagree": 0}, "on_each_pair's_order": {"agree": 15, "disagree": 0}, "mean_difference": 0.162, "mean_absolute_difference_as_percent_of_the_mean_size": 3.1, "mean_absolute_difference_in_changes_between_members_as_percent_of_their_mean_size": 7.7}}}, {"quantity": "the level +2/+1, in eV over the valence edge of Si₀.₅Ge₀.₅", "methods_and_checks": ["Plane-wave PAW DFT, with waves that fade out about a cutoff of 510 eV and end at 561, the one k-point (¼, ¼, ¼) and 0.01 eV of Gaussian smearing. The meta-GGA r²SCAN and the screened hybrid HSE06 each relaxed all the atoms, at a fixed lattice. Each cell is a periodic stack of 200 to 350 atoms or so, and a charge's images are corrected for in a model of layered dielectrics. Each charge has the lowest form that a search found near that site with the charge kept at the defect. Where a level lies outside the stack's gap, one of its charges is only metastable, and may lie several eV over a form that gives its carrier to the bands. A layer's band edges are calculated apart, in the same functional on a k-mesh, and lined up by the potential at its inner atoms. They are the bulk material's, and lack a thin layer's confinement, though a monolayer's are those of the lone sheet. A crystal's have r²SCAN's shift from spin–orbit coupling, which nothing else has, and a glass's lie in the tails of its bands. Against 10 measured levels of dangling bonds at Si and SiC under SiO₂, HSE06 was 0.58 eV off on average (28% of the gap). That failed our check, as it did no better between like cases than predicting no change. On Si its +1/0 levels were on average 0.31 eV too low (28%), and its 0/−1 levels 0.13 eV too high (12%). On SiC those of a C adatom over a second-layer C, which may not be the measured centre, were 2.01 eV too high (62%). Against 46 measured levels of main-group defects in bulk crystals, placed in the middle of such stacks' channels, HSE06 gave a value for 43, and was 0.13 eV off on average (7% of the gap). That missed our marks, but beat predicting no change between like cases. Against 24 measured levels of transition metals placed likewise, HSE06 was 0.18 eV off on average (13% of the gap). That passed our check. Against 9 measured levels in insulators, which are less surely assigned, HSE06 gave a value for 7, and was 0.54 eV off on average (8% of the insulator's calculated gap), mostly too low. That missed our marks, but beat predicting no change between like cases. Against 36 measured valence offsets at insulators, HSE06 was 0.73 eV off on average (36% of their size), mostly too low. That missed our marks, but beat predicting no change between like cases. HSE06's isotropic hyperfine couplings were a median of 22% from 9 measured ones. That missed our marks, but beat predicting no change between like cases. On SiO₂ on strained Si₀.₅Ge₀.₅(001): The disorder of so small a cell leaves a built-in field of about 0.5 V/nm in the film, in HSE06, which shifts its levels with depth."], "members": [{"member": "0.4 Å into the amorphous SiO₂ from interface 1, strained Si₀.₅Ge₀.₅(001) under SiO₂ (at O203, which was bonded to two Si)", "note": "In HSE06 these two charges are never the lowest together.", "HISS": -0.04}, {"member": "2.7 Å into the amorphous SiO₂ from interface 1, strained Si₀.₅Ge₀.₅(001) under SiO₂ (at O204, which was bonded to two Si)", "note": "In HSE06 these two charges are never the lowest together. A cell of twice the area moves HSE06's energy of charge +2 by +0.23 eV, so the values aren't converged to better than that.", "HSE06": -0.76, "HISS": -0.68, "TASK": -1.15, "r²SCAN": -1.01}]}, {"quantity": "the level +2/0, in eV over the valence edge of Si₀.₅Ge₀.₅", "methods_and_checks": ["Plane-wave PAW DFT, with waves that fade out about a cutoff of 510 eV and end at 561, the one k-point (¼, ¼, ¼) and 0.01 eV of Gaussian smearing. The meta-GGA r²SCAN and the screened hybrid HSE06 each relaxed all the atoms, at a fixed lattice. Each cell is a periodic stack of 200 to 350 atoms or so, and a charge's images are corrected for in a model of layered dielectrics. Each charge has the lowest form that a search found near that site with the charge kept at the defect. Where a level lies outside the stack's gap, one of its charges is only metastable, and may lie several eV over a form that gives its carrier to the bands. A layer's band edges are calculated apart, in the same functional on a k-mesh, and lined up by the potential at its inner atoms. They are the bulk material's, and lack a thin layer's confinement, though a monolayer's are those of the lone sheet. A crystal's have r²SCAN's shift from spin–orbit coupling, which nothing else has, and a glass's lie in the tails of its bands. Against 10 measured levels of dangling bonds at Si and SiC under SiO₂, HSE06 was 0.58 eV off on average (28% of the gap). That failed our check, as it did no better between like cases than predicting no change. On Si its +1/0 levels were on average 0.31 eV too low (28%), and its 0/−1 levels 0.13 eV too high (12%). On SiC those of a C adatom over a second-layer C, which may not be the measured centre, were 2.01 eV too high (62%). Against 46 measured levels of main-group defects in bulk crystals, placed in the middle of such stacks' channels, HSE06 gave a value for 43, and was 0.13 eV off on average (7% of the gap). That missed our marks, but beat predicting no change between like cases. Against 24 measured levels of transition metals placed likewise, HSE06 was 0.18 eV off on average (13% of the gap). That passed our check. Against 9 measured levels in insulators, which are less surely assigned, HSE06 gave a value for 7, and was 0.54 eV off on average (8% of the insulator's calculated gap), mostly too low. That missed our marks, but beat predicting no change between like cases. Against 36 measured valence offsets at insulators, HSE06 was 0.73 eV off on average (36% of their size), mostly too low. That missed our marks, but beat predicting no change between like cases. HSE06's isotropic hyperfine couplings were a median of 22% from 9 measured ones. That missed our marks, but beat predicting no change between like cases. On SiO₂ on strained Si₀.₅Ge₀.₅(001): The disorder of so small a cell leaves a built-in field of about 0.5 V/nm in the film, in HSE06, which shifts its levels with depth."], "members": [{"member": "0.4 Å into the amorphous SiO₂ from interface 1, strained Si₀.₅Ge₀.₅(001) under SiO₂ (at O203, which was bonded to two Si)", "HSE06": -1.56, "HISS": -1.44, "TASK": -1.93, "r²SCAN": -1.74}, {"member": "2.7 Å into the amorphous SiO₂ from interface 1, strained Si₀.₅Ge₀.₅(001) under SiO₂ (at O204, which was bonded to two Si)", "note": "A cell of twice the area moves HSE06's energy of charge +2 by +0.23 eV, so the values aren't converged to better than that.", "HSE06": -2.0, "HISS": -1.99, "TASK": -2.35, "r²SCAN": -2.13}], "agreement": {"margin": 0.05, "HISS against HSE06": {"on_each_member's_sign": {"agree": 2, "disagree": 0}, "on_each_pair's_order": {"agree": 1, "disagree": 0}, "mean_difference": 0.065, "mean_absolute_difference_as_percent_of_the_mean_size": 3.7, "mean_absolute_difference_in_changes_between_members_as_percent_of_their_mean_size": 25.0}, "TASK against HSE06": {"on_each_member's_sign": {"agree": 2, "disagree": 0}, "on_each_pair's_order": {"agree": 1, "disagree": 0}, "mean_absolute_difference_as_percent_of_the_mean_size": 20.2, "mean_absolute_difference_in_changes_between_members_as_percent_of_their_mean_size": 4.5}, "r²SCAN against HSE06": {"on_each_member's_sign": {"agree": 2, "disagree": 0}, "on_each_pair's_order": {"agree": 1, "disagree": 0}, "mean_difference": -0.155, "mean_absolute_difference_as_percent_of_the_mean_size": 8.7, "mean_absolute_difference_in_changes_between_members_as_percent_of_their_mean_size": 11.4}}}, {"quantity": "the level +1/0, in eV over the valence edge of Si₀.₅Ge₀.₅", "methods_and_checks": ["Plane-wave PAW DFT, with waves that fade out about a cutoff of 510 eV and end at 561, the one k-point (¼, ¼, ¼) and 0.01 eV of Gaussian smearing. The meta-GGA r²SCAN and the screened hybrid HSE06 each relaxed all the atoms, at a fixed lattice. Each cell is a periodic stack of 200 to 350 atoms or so, and a charge's images are corrected for in a model of layered dielectrics. Each charge has the lowest form that a search found near that site with the charge kept at the defect. Where a level lies outside the stack's gap, one of its charges is only metastable, and may lie several eV over a form that gives its carrier to the bands. A layer's band edges are calculated apart, in the same functional on a k-mesh, and lined up by the potential at its inner atoms. They are the bulk material's, and lack a thin layer's confinement, though a monolayer's are those of the lone sheet. A crystal's have r²SCAN's shift from spin–orbit coupling, which nothing else has, and a glass's lie in the tails of its bands. Against 10 measured levels of dangling bonds at Si and SiC under SiO₂, HSE06 was 0.58 eV off on average (28% of the gap). That failed our check, as it did no better between like cases than predicting no change. On Si its +1/0 levels were on average 0.31 eV too low (28%), and its 0/−1 levels 0.13 eV too high (12%). On SiC those of a C adatom over a second-layer C, which may not be the measured centre, were 2.01 eV too high (62%). Against 46 measured levels of main-group defects in bulk crystals, placed in the middle of such stacks' channels, HSE06 gave a value for 43, and was 0.13 eV off on average (7% of the gap). That missed our marks, but beat predicting no change between like cases. Against 24 measured levels of transition metals placed likewise, HSE06 was 0.18 eV off on average (13% of the gap). That passed our check. Against 9 measured levels in insulators, which are less surely assigned, HSE06 gave a value for 7, and was 0.54 eV off on average (8% of the insulator's calculated gap), mostly too low. That missed our marks, but beat predicting no change between like cases. Against 36 measured valence offsets at insulators, HSE06 was 0.73 eV off on average (36% of their size), mostly too low. That missed our marks, but beat predicting no change between like cases. HSE06's isotropic hyperfine couplings were a median of 22% from 9 measured ones. That missed our marks, but beat predicting no change between like cases. On SiO₂ on strained Si₀.₅Ge₀.₅(001): The disorder of so small a cell leaves a built-in field of about 0.5 V/nm in the film, in HSE06, which shifts its levels with depth."], "members": [{"member": "0.4 Å into the amorphous SiO₂ from interface 1, strained Si₀.₅Ge₀.₅(001) under SiO₂ (at O203, which was bonded to two Si)", "note": "In HSE06 these two charges are never the lowest together.", "HSE06": -3.0}, {"member": "2.7 Å into the amorphous SiO₂ from interface 1, strained Si₀.₅Ge₀.₅(001) under SiO₂ (at O204, which was bonded to two Si)", "note": "In HSE06 these two charges are never the lowest together. A cell of twice the area moves HSE06's energy of charge +2 by +0.23 eV, so the values aren't converged to better than that.", "HSE06": -3.23, "HISS": -3.3, "TASK": -3.55, "r²SCAN": -3.24}]}, {"quantity": "the formation energy of charge +2, in eV, with atoms exchanged with their elements and the Fermi level at the valence edge of Si₀.₅Ge₀.₅", "methods_and_checks": ["Plane-wave PAW DFT, with waves that fade out about a cutoff of 510 eV and end at 561, the one k-point (¼, ¼, ¼) and 0.01 eV of Gaussian smearing. The meta-GGA r²SCAN and the screened hybrid HSE06 each relaxed all the atoms, at a fixed lattice. Each cell is a periodic stack of 200 to 350 atoms or so, and a charge's images are corrected for in a model of layered dielectrics. Each charge has the lowest form that a search found near that site with the charge kept at the defect. Where a level lies outside the stack's gap, one of its charges is only metastable, and may lie several eV over a form that gives its carrier to the bands. A layer's band edges are calculated apart, in the same functional on a k-mesh, and lined up by the potential at its inner atoms. They are the bulk material's, and lack a thin layer's confinement, though a monolayer's are those of the lone sheet. A crystal's have r²SCAN's shift from spin–orbit coupling, which nothing else has, and a glass's lie in the tails of its bands. Against 10 measured levels of dangling bonds at Si and SiC under SiO₂, HSE06 was 0.58 eV off on average (28% of the gap). That failed our check, as it did no better between like cases than predicting no change. On Si its +1/0 levels were on average 0.31 eV too low (28%), and its 0/−1 levels 0.13 eV too high (12%). On SiC those of a C adatom over a second-layer C, which may not be the measured centre, were 2.01 eV too high (62%). Against 46 measured levels of main-group defects in bulk crystals, placed in the middle of such stacks' channels, HSE06 gave a value for 43, and was 0.13 eV off on average (7% of the gap). That missed our marks, but beat predicting no change between like cases. Against 24 measured levels of transition metals placed likewise, HSE06 was 0.18 eV off on average (13% of the gap). That passed our check. Against 9 measured levels in insulators, which are less surely assigned, HSE06 gave a value for 7, and was 0.54 eV off on average (8% of the insulator's calculated gap), mostly too low. That missed our marks, but beat predicting no change between like cases. Against 36 measured valence offsets at insulators, HSE06 was 0.73 eV off on average (36% of their size), mostly too low. That missed our marks, but beat predicting no change between like cases. HSE06's isotropic hyperfine couplings were a median of 22% from 9 measured ones. That missed our marks, but beat predicting no change between like cases. On SiO₂ on strained Si₀.₅Ge₀.₅(001): The disorder of so small a cell leaves a built-in field of about 0.5 V/nm in the film, in HSE06, which shifts its levels with depth."], "members": [{"member": "0.4 Å into the amorphous SiO₂ from interface 1, strained Si₀.₅Ge₀.₅(001) under SiO₂ (at O203, which was bonded to two Si)", "HSE06": 7.94, "HISS": 8.14, "r²SCAN": 8.51}, {"member": "2.7 Å into the amorphous SiO₂ from interface 1, strained Si₀.₅Ge₀.₅(001) under SiO₂ (at O204, which was bonded to two Si)", "note": "A cell of twice the area moves HSE06's energy of charge +2 by +0.23 eV, so the values aren't converged to better than that.", "HSE06": 9.44, "HISS": 9.87, "r²SCAN": 9.87}], "agreement": {"margin": 0.05, "all methods": {"on_each_member's_sign": {"agree": 2, "disagree": 0}, "on_each_pair's_order": {"agree": 1, "disagree": 0}}, "HISS against HSE06": {"on_each_member's_sign": {"agree": 2, "disagree": 0}, "on_each_pair's_order": {"agree": 1, "disagree": 0}, "mean_difference": 0.315, "mean_absolute_difference_as_percent_of_the_mean_size": 3.6, "mean_absolute_difference_in_changes_between_members_as_percent_of_their_mean_size": 15.3}, "r²SCAN against HSE06": {"on_each_member's_sign": {"agree": 2, "disagree": 0}, "on_each_pair's_order": {"agree": 1, "disagree": 0}, "mean_difference": 0.5, "mean_absolute_difference_as_percent_of_the_mean_size": 5.8, "mean_absolute_difference_in_changes_between_members_as_percent_of_their_mean_size": 9.3}}}, {"quantity": "the formation energy of charge +1, in eV, with atoms exchanged with their elements and the Fermi level at the valence edge of Si₀.₅Ge₀.₅", "methods_and_checks": ["Plane-wave PAW DFT, with waves that fade out about a cutoff of 510 eV and end at 561, the one k-point (¼, ¼, ¼) and 0.01 eV of Gaussian smearing. The meta-GGA r²SCAN and the screened hybrid HSE06 each relaxed all the atoms, at a fixed lattice. Each cell is a periodic stack of 200 to 350 atoms or so, and a charge's images are corrected for in a model of layered dielectrics. Each charge has the lowest form that a search found near that site with the charge kept at the defect. Where a level lies outside the stack's gap, one of its charges is only metastable, and may lie several eV over a form that gives its carrier to the bands. A layer's band edges are calculated apart, in the same functional on a k-mesh, and lined up by the potential at its inner atoms. They are the bulk material's, and lack a thin layer's confinement, though a monolayer's are those of the lone sheet. A crystal's have r²SCAN's shift from spin–orbit coupling, which nothing else has, and a glass's lie in the tails of its bands. Against 10 measured levels of dangling bonds at Si and SiC under SiO₂, HSE06 was 0.58 eV off on average (28% of the gap). That failed our check, as it did no better between like cases than predicting no change. On Si its +1/0 levels were on average 0.31 eV too low (28%), and its 0/−1 levels 0.13 eV too high (12%). On SiC those of a C adatom over a second-layer C, which may not be the measured centre, were 2.01 eV too high (62%). Against 46 measured levels of main-group defects in bulk crystals, placed in the middle of such stacks' channels, HSE06 gave a value for 43, and was 0.13 eV off on average (7% of the gap). That missed our marks, but beat predicting no change between like cases. Against 24 measured levels of transition metals placed likewise, HSE06 was 0.18 eV off on average (13% of the gap). That passed our check. Against 9 measured levels in insulators, which are less surely assigned, HSE06 gave a value for 7, and was 0.54 eV off on average (8% of the insulator's calculated gap), mostly too low. That missed our marks, but beat predicting no change between like cases. Against 36 measured valence offsets at insulators, HSE06 was 0.73 eV off on average (36% of their size), mostly too low. That missed our marks, but beat predicting no change between like cases. HSE06's isotropic hyperfine couplings were a median of 22% from 9 measured ones. That missed our marks, but beat predicting no change between like cases. On SiO₂ on strained Si₀.₅Ge₀.₅(001): The disorder of so small a cell leaves a built-in field of about 0.5 V/nm in the film, in HSE06, which shifts its levels with depth."], "members": [{"member": "0.4 Å into the amorphous SiO₂ from interface 1, strained Si₀.₅Ge₀.₅(001) under SiO₂ (at O203, which was bonded to two Si)", "HSE06": 7.83, "HISS": 8.1, "r²SCAN": 8.15}, {"member": "2.7 Å into the amorphous SiO₂ from interface 1, strained Si₀.₅Ge₀.₅(001) under SiO₂ (at O204, which was bonded to two Si)", "note": "A cell of twice the area moves HSE06's energy of charge +2 by +0.23 eV, so the values aren't converged to better than that.", "HSE06": 8.68, "HISS": 9.19, "r²SCAN": 8.86}], "agreement": {"margin": 0.05, "all methods": {"on_each_member's_sign": {"agree": 2, "disagree": 0}, "on_each_pair's_order": {"agree": 1, "disagree": 0}}, "HISS against HSE06": {"on_each_member's_sign": {"agree": 2, "disagree": 0}, "on_each_pair's_order": {"agree": 1, "disagree": 0}, "mean_difference": 0.39, "mean_absolute_difference_as_percent_of_the_mean_size": 4.7, "mean_absolute_difference_in_changes_between_members_as_percent_of_their_mean_size": 28.2}, "r²SCAN against HSE06": {"on_each_member's_sign": {"agree": 2, "disagree": 0}, "on_each_pair's_order": {"agree": 1, "disagree": 0}, "mean_difference": 0.25, "mean_absolute_difference_as_percent_of_the_mean_size": 3.0, "mean_absolute_difference_in_changes_between_members_as_percent_of_their_mean_size": 16.5}}}]}